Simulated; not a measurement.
{"material": "amorphous Ge₃₉Se₅₀S₁₁", "family": "selector and phase-change alloys", "design": {"base": "Se", "second": "S", "second_percent": 11, "third": "Ge", "third_percent": 39, "fourth": null, "fourth_percent": 0}, "nominal_atomic_percent": {"Ge": 39.0, "S": 11.0, "Se": 50.0}, "method": "One cell of this glass, which learned potentials quenched from the melt and DFT then relaxed. One cell's values scatter about the glass's. The melts were cooled under a load, which was chosen to bring six trial glasses near their measured densities. So fast a quench leaves more disorder than a real glass has, and the composition may really crystallise or unmix. VASP then calculated the cells in r²SCAN+rVV10 at one k-point, without spin. A cell counts as relaxed if no force is over 0.15 eV/Å. A learned potential proposes how the ions follow a strain or a field, and directions in which it slides are pinned. That can leave one cell's modulus a fifth too high. The moduli are Voigt's averages, an upper bound. Neighbours are counted within 0.4 Å of the sum of their covalent radii but not across four-membered rings, and their means are over the atoms. The mean bond length averages each kind of bond's median. The formation energy is from the elements' crystals and molecules, whose runs had their own cutoff and k-meshes, with no correction. The electrons' responses are plain r²SCAN's. The spectrum is of independent electrons on a finer mesh, with the empty bands raised by HSE06's shift. Tauc's line is fitted where α is 100,000 to 400,000 per cm. The index is at 1550 nm, from that spectrum alone. The index leaves out the defects' absorption, below the Tauc gap or under 0.25 eV in r²SCAN. A nearly gapless cell's index can be a fifth from the others'.", "check_against_measurements": {"summary": "Against measurements on chalcogenide films and glasses, this method's mean error, and its root-mean-square error in a change, were: density 3% low and 4% (32 cases, and 1 with no value); Young's modulus 14% low and 20% (32 cases); index 7% high and 11% (18 cases); dielectric constant κ 4% high and 24% (8 cases, and 2 with no value); Tauc gap 22% low and 29% (27 cases). Over amorphous materials of all sorts, they were 1% high and 2% for 50 bond lengths, and 1% high and 13% for 53 coordination numbers. Between like materials the Tauc gap did no better than predicting no change. There were too few cases to judge dielectric constant κ. No formation energy or thermal conductivity was compared.", "properties": {"density": {"bar": "met", "least_change_taken_as_resolved": "10%"}, "Young's modulus": {"bar": "missed, with an error in a change of 20%, against a bar of 13% and 44% for predicting no change", "least_change_taken_as_resolved": "22%"}, "refractive index": {"bar": "missed, with an error in a change of 11%, against a bar of 3.5% and 22% for predicting no change", "least_change_taken_as_resolved": "13%"}, "mean bond length": {"bar": "missed, with an error in a change of 2.7% among films, against a bar of 2% and 22% for predicting no change", "least_change_taken_as_resolved": "4%"}, "mean coordination number": {"bar": "missed, with an error in a change of 13% (15% among films), against a bar of 10% and 69% for predicting no change", "least_change_taken_as_resolved": "17%"}}, "failed": {"Tauc gap, between like materials": "an error in a change of 29%, against a bar of 9% and 24% for predicting no change"}}, "atoms_in_the_cell": {"Ge": 39, "S": 11, "Se": 50}, "density_g_per_cm3": 4.292, "youngs_modulus_gpa": 25.984, "mean_coordination": 2.8, "mean_bond_length_angstrom": 2.382, "formation_energy_ev_per_atom": -0.204, "bulk_modulus_gpa": 17.329, "shear_modulus_gpa": 10.393, "failures": [], "structure_from_the_learned_potential": {"cubic_cell_side_angstrom": 13.969, "positions_angstrom": {"Ge": [[0.508, 2.016, 11.98], [11.057, 7.302, 11.742], [1.257, 3.256, 5.423], [8.101, 9.302, 11.737], [1.485, 8.988, 10.725], [3.011, 1.614, 2.437], [9.524, 0.106, 5.853], [6.448, 4.38, 12.532], [1.628, 8.735, 2.254], [7.167, 6.38, 3.996], [4.48, 1.662, 11.461], [1.926, 13.467, 9.749], [11.737, 9.322, 0.375], [12.905, 10.305, 10.302], [7.669, 0.892, 13.179], [5.351, 9.035, 10.47], [12.712, 8.219, 5.09], [2.008, 13.102, 13.391], [9.079, 4.877, 13.226], [13.043, 4.999, 13.576], [1.389, 3.259, 8.818], [3.545, 5.761, 12.64], [10.548, 6.362, 2.789], [12.234, 0.715, 3.711], [1.424, 6.928, 7.608], [5.499, 3.296, 3.868], [11.527, 10.933, 12.341], [8.815, 1.922, 10.442], [9.811, 10.546, 8.819], [0.683, 2.864, 1.696], [4.201, 10.734, 1.521], [9.921, 6.282, 6.251], [10.393, 13.072, 1.129], [5.399, 9.491, 4.107], [2.621, 10.082, 8.733], [12.973, 11.262, 2.878], [6.981, 12.213, 6.088], [9.647, 3.222, 7.824], [4.606, 0.915, 5.407]], "S": [[10.747, 11.285, 2.496], [11.72, 13.666, 5.643], [0.563, 3.929, 10.813], [0.415, 7.287, 9.515], [10.839, 5.125, 7.902], [10.676, 5.078, 4.563], [4.812, 10.626, 9.036], [4.92, 12.99, 6.518], [10.476, 0.992, 2.341], [0.055, 10.322, 1.146], [5.534, 6.042, 13.733]], "Se": [[11.266, 8.457, 9.709], [13.64, 10.42, 5.009], [10.611, 8.536, 6.158], [8.627, 7.77, 2.744], [13.056, 7.684, 12.939], [2.773, 4.917, 7.77], [6.027, 10.034, 12.533], [2.551, 1.716, 13.142], [3.513, 4.041, 2.911], [3.151, 9.011, 0.324], [7.56, 6.248, 6.357], [5.39, 2.982, 6.245], [13.775, 0.17, 10.648], [5.929, 2.258, 13.956], [3.226, 10.542, 3.753], [13.942, 13.396, 2.734], [9.61, 2.292, 12.737], [13.94, 6.322, 5.816], [1.616, 12.125, 7.852], [8.229, 12.938, 4.227], [6.661, 9.847, 6.085], [13.123, 2.919, 3.765], [9.168, 2.432, 5.631], [13.002, 2.191, 13.85], [5.669, 0.999, 3.269], [4.157, 12.908, 0.713], [9.306, 7.965, 13.294], [4.936, 7.172, 3.912], [9.325, 11.306, 11.293], [7.457, 8.064, 9.841], [11.949, 11.655, 8.552], [6.473, 10.331, 2.178], [8.494, 13.059, 7.775], [7.692, 3.54, 9.156], [7.401, 4.307, 2.926], [13.765, 2.482, 7.329], [12.461, 7.728, 2.782], [2.743, 8.681, 6.771], [2.281, 0.88, 4.875], [7.33, 0.154, 10.932], [10.932, 4.688, 1.152], [0.789, 5.226, 1.351], [3.669, 7.422, 10.572], [8.045, 12.972, 0.608], [10.597, 5.061, 11.312], [11.832, 13.134, 13.22], [3.096, 1.52, 9.068], [10.77, 1.596, 9.145], [4.603, 4.13, 10.887], [3.308, 12.504, 11.371]]}}, "structure_relaxed_by_dft": {"cubic_cell_side_angstrom": 14.027, "positions_angstrom": {"Ge": [[0.489, 1.994, 12.104], [11.08, 7.413, 11.812], [1.208, 3.209, 5.486], [8.156, 9.443, 11.874], [1.528, 8.929, 10.819], [2.921, 1.678, 2.389], [9.568, 0.101, 5.848], [6.541, 4.394, 12.369], [1.666, 8.672, 2.415], [7.2, 6.398, 4.05], [4.497, 1.659, 11.58], [1.869, 13.472, 9.837], [11.797, 9.376, 0.305], [13.075, 10.46, 10.282], [7.764, 0.933, 13.215], [5.395, 9.144, 10.56], [12.742, 8.241, 5.126], [1.928, 13.128, 13.546], [8.989, 4.859, 13.32], [13.019, 5.105, 13.623], [1.357, 3.193, 8.899], [3.665, 5.927, 12.739], [10.551, 6.473, 2.787], [12.274, 0.674, 3.723], [1.399, 6.904, 7.65], [5.533, 3.285, 3.77], [11.655, 11.012, 12.342], [8.898, 1.931, 10.407], [9.816, 10.565, 8.884], [0.687, 2.992, 1.717], [4.175, 10.74, 1.543], [9.994, 6.318, 6.275], [10.482, 13.094, 1.112], [5.395, 9.514, 4.185], [2.603, 10.088, 8.813], [13.028, 11.213, 2.9], [7.015, 12.263, 6.058], [9.758, 3.228, 7.762], [4.634, 0.891, 5.311]], "S": [[10.786, 11.24, 2.401], [11.77, 13.699, 5.669], [0.526, 3.889, 10.891], [0.435, 7.245, 9.584], [10.975, 5.104, 7.869], [10.765, 5.168, 4.546], [4.8, 10.691, 9.086], [4.913, 12.988, 6.388], [10.488, 0.93, 2.386], [0.244, 10.314, 1.262], [5.794, 6.151, 13.584]], "Se": [[11.371, 8.598, 9.798], [13.657, 10.449, 5.086], [10.668, 8.579, 6.258], [8.614, 7.854, 2.83], [13.162, 7.662, 12.936], [2.721, 4.849, 7.82], [6.065, 10.234, 12.597], [2.556, 1.671, 13.251], [3.537, 4.07, 2.834], [3.213, 8.899, 0.45], [7.633, 6.204, 6.406], [5.449, 2.951, 6.154], [13.79, 0.158, 10.731], [6.05, 2.335, 13.996], [3.195, 10.535, 3.787], [13.956, 13.382, 2.743], [9.686, 2.333, 12.704], [14.009, 6.343, 5.804], [1.592, 12.136, 7.922], [8.27, 13.003, 4.208], [6.698, 9.889, 6.13], [13.155, 2.884, 3.797], [9.283, 2.444, 5.57], [13.093, 2.167, 14.023], [5.678, 0.98, 3.16], [4.152, 12.9, 0.702], [9.448, 8.193, 13.486], [4.959, 7.179, 4.006], [9.437, 11.394, 11.356], [7.506, 8.151, 9.999], [11.921, 11.748, 8.581], [6.436, 10.433, 2.277], [8.513, 13.119, 7.752], [7.791, 3.544, 9.103], [7.429, 4.366, 2.885], [13.827, 2.344, 7.387], [12.38, 7.961, 2.774], [2.708, 8.688, 6.836], [2.287, 0.858, 4.875], [7.371, 0.22, 10.961], [10.948, 4.8, 1.16], [0.709, 5.355, 1.321], [3.798, 7.443, 10.571], [8.125, 13.044, 0.561], [10.331, 5.284, 11.284], [11.97, 13.186, 13.316], [3.075, 1.466, 9.2], [10.84, 1.571, 9.087], [4.456, 4.089, 10.997], [3.142, 12.425, 11.49]]}}, "run_times": ["melt and quench on a learned NEP in LAMMPS, and an anneal on PET-MAD-S 1.6, 6 runs (100 atoms): 1,357 to 1,400 s each on 4 vCPUs (AMD EPYC).", "r²SCAN+rVV10 relaxation in VASP, 6 runs (100 atoms): 494 to 1,598 s each on 16 vCPUs (AMD EPYC, Intel Xeon).", "r²SCAN response to a field in VASP, 4 runs (100 atoms): 1,577 to 2,764 s each on 16 vCPUs (AMD EPYC).", "r²SCAN+rVV10 force constants in VASP, 4 runs (100 atoms): 594 to 845 s each on 16 vCPUs (AMD EPYC).", "r²SCAN+rVV10 elastic constants in VASP, 6 runs (100 atoms): 727 to 1,247 s each on 16 vCPUs (AMD EPYC).", "HSE06 levels in VASP, 4 runs (100 atoms): 141 to 250 s each on 16 vCPUs (AMD EPYC, Intel Xeon).", "r²SCAN optical spectrum in VASP, 4 runs (100 atoms): 440 to 708 s each on 16 vCPUs (AMD EPYC)."]}